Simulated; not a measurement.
{"material": "amorphous SiO₂/largely crystalline HfO₂ with an oxide layer of 50% Ba and 50% Sc", "family": "dipole layers between amorphous silica and largely crystalline hafnia", "design": {"dopant": "Sc", "codopant": "Ba", "share": 50}, "added_cations_1e14_per_cm2": {"Ba": 3.63, "Sc": 3.63}, "method": "Learned potentials made this structure. NEP89 quenched the two films, and PET-MAD relaxed them, and then, with every mass set to 25 u, melted the middle of the stack at 5000 K, held it at 3200 K for 4.5 ps, cooled it to 1400 K in 9 ps and then to 100 K, and relaxed it. r²SCAN at 500 eV (PAW, Γ point, dipole correction) then relaxed it for up to 12 steps, towards 0.12 eV/Å. Atoms tagged 0 stayed where the potentials put them, and those tagged 2 moved as one body. The undoped stacks' and crystalline oxides' values were calculated beforehand in the DFT code, with the same PAW files. A threshold shift is the vacuum step of a blank, which is the same stack with a layer of HfO₂, less this stack's.", "check_against_measurements": "This method missed its check: for six elements, differences between mean shifts were 0.32 V off, where 0.25 was allowed and predicting no change gives 0.44. That supports a large change's direction, and not its size. The other quantities are unchecked. No measured shift was compared for Ba. Measured with Sc alone, in other stacks: −0.05 V for a whole film of its oxide, with fixed charge taken out (Adachi et al., ECS Transactions 11(4), 157, 2007).", "limits": "There is no silicon channel, gate metal or fixed charge, and the layer was put at the interface by hand. The potentials have no explicit long-range electrostatics. PET-MAD's energies favour large dipoles more than r²SCAN's do, so it probably exaggerates differences between layers. The slab's free faces can set its gap. The melt's height is fixed by an assumed volume for each oxide, which the added thickness mostly repeats.", "note": "This is one small glass. Its step scatters from glass to glass by 0.6 to 1.2 V, depending on the layer, so only the mean of many is a prediction. A state's shares are as the DFT code divides it among the atoms, and another division would give other shares.", "zero_of_the_shifts": "The blank only adds HfO₂ to HfO₂, which should shift nothing, yet its vacuum step lies 0.26 ± 0.05 V from that of the stack with no layer, for an unknown cause. So the zero of these shifts is unsure by about that much, and those from the blank were mostly more negative than the measured ones.", "threshold_shift_of_all_cells_V": {"mean": -0.88, "standard_error": 0.081, "cells": 128, "mean_from_the_stack_with_no_layer": -0.615}, "r2SCAN": {"vacuum_step_hafnia_less_silica_eV": -0.718, "slab_gap_eV": 4.059, "highest_filled_state_shares": {"O": 0.94, "Si": 0.0, "Hf": 0.05, "Ba": 0.0, "Sc": 0.01}, "lowest_empty_state_shares": {"O": 0.43, "Si": 0.01, "Hf": 0.47, "Ba": 0.01, "Sc": 0.08}, "threshold_shift_V": -0.05, "largest_force_left_eV_per_angstrom": 0.501, "dopants": {"Ba": {"effective_coordination_number": 5.95, "oxygen_bond_angstrom": 2.751, "share_of_its_oxygens_on_Si": 0.71, "share_of_its_oxygens_on_Hf": 0.43}, "Sc": {"effective_coordination_number": 5.29, "oxygen_bond_angstrom": 2.1, "share_of_its_oxygens_on_Si": 0.37, "share_of_its_oxygens_on_Hf": 0.63}}, "Si_O_Si_bridges": 41, "oxygens_on_one_Si": 15, "O_O_bonds": 0}, "structure_from_the_learned_potentials": {"cell_angstrom": [10.5, 10.5, 29.0], "elements": "O Si Si O O Si Si O O Si O O O O O O Si Si O O O O O Si O O O O O Si O O Si Si Si O O O O O Si O Si O O Si O Si O O O O O O Si Si Si O Si O Si O O O O O Si Si Si O O O O O Hf O O O O O Hf O Hf O Hf O O O O Hf O O O O O Hf O Hf Hf O Hf O O Hf Hf O O O O Hf O O Hf O O Hf Hf O Hf Hf O Hf Hf O O O Hf O O O O Hf O Hf O O Hf Hf O O O O O O O O Ba O O Sc Sc Sc Ba O O O Ba O O O Ba Sc", "tags": "100010010110110111110011000011111010011100101100100110011100101100100111222212212121221211222221122221211212112212211212111111212112211222111111111111111111111111", "positions_angstrom": [[0.858, 3.653, 10.653], [0.858, 0.258, 6.496], [0.683, 7.931, 6.148], [0.767, 7.976, 7.778], [10.269, 4.492, 16.207], [5.648, 7.048, 6.403], [1.409, 3.101, 6.561], [2.864, 6.224, 14.447], [6.904, 7.275, 5.351], [3.436, 0.933, 11.756], [9.796, 10.33, 12.456], [8.52, 2.298, 8.024], [3.162, 1.761, 13.103], [5.096, 0.608, 11.636], [2.857, 6.079, 7.868], [2.838, 9.961, 11.841], [2.202, 7.72, 14.242], [7.981, 9.681, 16.575], [9.223, 7.849, 11.175], [2.073, 8.789, 9.869], [10.346, 3.455, 6.303], [1.143, 9.414, 5.614], [0.768, 7.64, 15.004], [9.241, 9.514, 11.173], [4.306, 6.373, 5.747], [8.108, 4.556, 6.802], [7.948, 8.412, 7.435], [8.141, 2.042, 5.55], [7.284, 1.569, 12.691], [7.724, 2.643, 9.366], [9.176, 5.268, 11.372], [2.608, 6.599, 10.687], [5.616, 7.649, 10.329], [8.178, 8.204, 5.814], [6.695, 0.814, 11.388], [1.36, 10.481, 8.019], [1.685, 6.778, 5.62], [2.824, 1.84, 10.456], [6.229, 8.877, 9.403], [1.967, 7.838, 12.644], [8.206, 0.493, 6.104], [6.148, 6.028, 7.551], [9.865, 3.718, 11.368], [6.993, 0.261, 7.199], [10.197, 1.846, 15.441], [2.781, 8.327, 11.293], [1.627, 2.932, 8.148], [8.802, 3.104, 6.627], [10.075, 9.688, 9.752], [5.395, 8.51, 7.132], [6.852, 3.969, 9.053], [8.859, 2.862, 10.467], [4.851, 6.477, 9.529], [9.749, 0.4, 6.618], [2.838, 5.842, 6.274], [2.118, 3.096, 9.696], [8.465, 6.552, 10.599], [6.885, 6.824, 11.074], [6.639, 9.308, 7.867], [1.596, 1.596, 5.928], [9.391, 3.105, 16.062], [2.412, 4.269, 5.988], [4.529, 8.2, 11.402], [6.729, 1.536, 9.927], [9.667, 7.594, 5.625], [8.064, 9.692, 5.109], [3.33, 5.914, 9.43], [0.899, 9.18, 8.869], [7.376, 5.182, 8.119], [8.39, 6.108, 9.033], [8.712, 4.527, 19.894], [3.231, 4.295, 9.772], [4.636, 6.595, 22.079], [4.306, 8.344, 23.89], [3.158, 10.095, 23.464], [7.115, 4.845, 23.844], [0.786, 4.874, 20.211], [9.56, 8.348, 23.887], [7.158, 10.098, 21.885], [1.041, 10.446, 18.022], [0.494, 1.345, 22.358], [9.048, 2.885, 17.689], [5.751, 4.844, 22.366], [8.715, 6.045, 17.847], [3.161, 3.094, 23.462], [1.863, 4.85, 23.84], [3.245, 8.213, 19.65], [7.164, 6.589, 21.883], [6.292, 6.819, 18.573], [4.818, 8.364, 18.407], [4.634, 3.095, 22.071], [4.632, 10.098, 22.08], [9.885, 6.598, 22.074], [1.862, 1.345, 23.83], [9.559, 4.85, 23.891], [2.14, 10.08, 19.686], [6.487, 8.974, 16.965], [8.414, 6.595, 23.467], [5.749, 1.347, 22.369], [9.557, 1.341, 23.886], [8.412, 3.096, 23.472], [4.957, 4.109, 14.633], [1.908, 3.099, 21.878], [2.374, 3.31, 19.789], [4.724, 1.507, 18.483], [7.164, 3.095, 21.886], [0.706, 1.135, 20.282], [9.884, 3.099, 22.082], [7.922, 10.474, 15.176], [10.155, 1.265, 18.596], [9.878, 10.095, 22.069], [7.118, 8.345, 23.836], [6.01, 3.103, 16.029], [1.908, 10.092, 21.877], [1.913, 6.594, 21.878], [7.393, 2.995, 19.8], [10.142, 4.626, 18.482], [4.303, 1.349, 23.89], [1.861, 6.725, 19.719], [3.161, 6.594, 23.465], [0.938, 2.967, 18.414], [7.148, 6.836, 16.618], [10.106, 6.667, 16.22], [0.82, 6.3, 17.969], [3.805, 3.299, 18.254], [8.849, 8.298, 16.521], [0.499, 4.849, 22.363], [4.885, 1.494, 16.331], [1.865, 8.347, 23.834], [8.626, 1.353, 19.992], [0.838, 8.411, 20.253], [8.412, 10.094, 23.466], [7.115, 1.349, 23.845], [7.593, 9.959, 19.877], [8.433, 0.02, 17.899], [4.305, 4.841, 23.885], [0.498, 8.348, 22.359], [5.747, 8.346, 22.366], [3.881, 10.165, 18.126], [6.0, 1.306, 20.132], [3.265, 5.188, 19.831], [6.092, 4.671, 20.217], [6.374, 2.793, 18.069], [8.508, 8.294, 19.922], [7.925, 3.116, 15.28], [5.859, 8.9, 20.052], [7.302, 4.973, 13.377], [3.127, 8.896, 14.852], [5.9, 7.064, 14.99], [7.798, 6.449, 19.846], [4.917, 5.097, 18.638], [4.436, 5.922, 15.594], [2.265, 0.697, 15.618], [7.635, 9.968, 11.193], [3.211, 1.418, 19.892], [6.006, 5.02, 16.782], [5.472, 9.56, 14.113], [4.012, 6.71, 17.462], [8.463, 6.138, 15.199], [9.853, 3.168, 12.862], [2.682, 4.289, 12.803], [9.014, 1.216, 13.705]]}, "structure_after_r2SCAN": {"cell_angstrom": [10.5, 10.5, 29.0], "elements": "O Si Si O O Si Si O O Si O O O O O O Si Si O O O O O Si O O O O O Si O O Si Si Si O O O O O Si O Si O O Si O Si O O O O O O Si Si Si O Si O Si O O O O O Si Si Si O O O O O Hf O O O O O Hf O Hf O Hf O O O O Hf O O O O O Hf O Hf Hf O Hf O O Hf Hf O O O O Hf O O Hf O O Hf Hf O Hf Hf O Hf Hf O O O Hf O O O O Hf O Hf O O Hf Hf O O O O O O O O Ba O O Sc Sc Sc Ba O O O Ba O O O Ba Sc", "tags": "100010010110110111110011000011111010011100101100100110011100101100100111222212212121221211222221122221211212112212211212111111212112211222111111111111111111111111", "positions_angstrom": [[0.856, 3.679, 10.592], [0.858, 0.258, 6.496], [0.683, 7.931, 6.148], [0.767, 7.976, 7.778], [10.301, 4.418, 15.782], [5.648, 7.048, 6.403], [1.409, 3.101, 6.561], [2.407, 5.953, 14.5], [6.904, 7.275, 5.351], [3.443, 0.842, 11.712], [9.858, 10.374, 12.324], [8.52, 2.298, 8.024], [3.236, 1.544, 13.138], [5.078, 0.55, 11.47], [2.857, 6.079, 7.868], [2.86, 9.865, 11.898], [2.164, 7.518, 14.154], [8.019, 9.608, 16.162], [9.254, 7.868, 11.133], [2.059, 8.843, 9.888], [10.346, 3.455, 6.303], [1.143, 9.414, 5.614], [0.823, 7.996, 14.899], [9.248, 9.528, 11.102], [4.306, 6.373, 5.747], [8.108, 4.556, 6.802], [7.948, 8.412, 7.435], [8.141, 2.042, 5.55], [7.209, 1.658, 12.535], [7.718, 2.641, 9.347], [9.201, 5.284, 11.316], [2.587, 6.619, 10.573], [5.626, 7.612, 10.292], [8.178, 8.204, 5.814], [6.673, 0.812, 11.278], [1.36, 10.481, 8.019], [1.685, 6.778, 5.62], [2.768, 1.807, 10.494], [6.227, 8.862, 9.393], [1.972, 7.722, 12.578], [8.206, 0.493, 6.104], [6.148, 6.028, 7.551], [9.872, 3.746, 11.297], [6.993, 0.261, 7.199], [10.153, 1.765, 15.245], [2.784, 8.248, 11.246], [1.627, 2.932, 8.148], [8.802, 3.104, 6.627], [10.033, 9.69, 9.665], [5.395, 8.51, 7.132], [6.852, 3.969, 9.053], [8.828, 2.863, 10.47], [4.889, 6.389, 9.542], [9.749, 0.4, 6.618], [2.838, 5.842, 6.274], [2.131, 3.091, 9.695], [8.506, 6.575, 10.556], [6.924, 6.84, 11.024], [6.639, 9.308, 7.867], [1.596, 1.596, 5.928], [9.346, 3.086, 15.741], [2.412, 4.269, 5.988], [4.533, 8.143, 11.359], [6.727, 1.489, 9.805], [9.667, 7.594, 5.625], [8.064, 9.692, 5.109], [3.355, 5.86, 9.41], [0.899, 9.18, 8.869], [7.376, 5.182, 8.119], [8.408, 6.114, 8.998], [8.842, 4.529, 19.485], [3.268, 4.252, 9.729], [4.792, 6.545, 21.587], [4.462, 8.294, 23.398], [3.313, 10.045, 22.972], [7.271, 4.795, 23.352], [0.942, 4.833, 19.727], [9.715, 8.298, 23.395], [7.313, 10.048, 21.392], [1.086, 10.345, 17.582], [0.65, 1.295, 21.866], [9.026, 2.909, 17.372], [5.906, 4.794, 21.874], [8.81, 6.006, 17.383], [3.316, 3.044, 22.97], [2.018, 4.8, 23.348], [3.424, 8.181, 19.334], [7.319, 6.539, 21.39], [6.368, 6.752, 18.097], [4.907, 8.293, 18.004], [4.789, 3.045, 21.579], [4.788, 10.048, 21.588], [10.04, 6.548, 21.582], [2.017, 1.295, 23.338], [9.714, 4.8, 23.399], [2.245, 9.995, 19.233], [6.524, 8.922, 16.52], [8.569, 6.545, 22.975], [5.904, 1.297, 21.877], [9.712, 1.291, 23.394], [8.568, 3.046, 22.98], [4.736, 4.113, 14.32], [2.064, 3.049, 21.386], [2.466, 3.212, 19.299], [4.81, 1.419, 18.026], [7.32, 3.046, 21.394], [0.86, 1.118, 19.783], [10.04, 3.049, 21.59], [7.939, 10.401, 14.77], [10.259, 1.238, 18.122], [10.034, 10.045, 21.577], [7.273, 8.295, 23.344], [5.909, 3.063, 15.604], [2.064, 10.042, 21.385], [2.068, 6.544, 21.386], [7.541, 2.963, 19.286], [10.255, 4.61, 18.068], [4.458, 1.3, 23.398], [2.083, 6.645, 19.21], [3.316, 6.544, 22.973], [1.0, 2.925, 17.921], [7.205, 6.762, 16.145], [10.17, 6.628, 15.814], [0.917, 6.253, 17.512], [3.867, 3.207, 17.743], [8.877, 8.236, 16.092], [0.655, 4.799, 21.871], [4.985, 1.348, 15.906], [2.021, 8.297, 23.342], [8.774, 1.311, 19.539], [0.998, 8.323, 19.744], [8.567, 10.044, 22.974], [7.27, 1.299, 23.353], [7.74, 9.921, 19.408], [8.495, -0.007, 17.436], [4.46, 4.791, 23.393], [0.654, 8.299, 21.867], [5.902, 8.296, 21.874], [3.915, 10.065, 17.668], [6.156, 1.253, 19.615], [3.412, 5.048, 19.427], [6.248, 4.622, 19.742], [6.374, 2.851, 17.611], [8.649, 8.255, 19.421], [7.889, 3.064, 14.956], [6.01, 8.855, 19.575], [7.051, 4.957, 13.065], [3.454, 8.276, 14.786], [5.936, 6.97, 14.556], [7.902, 6.418, 19.374], [5.034, 4.975, 18.201], [4.324, 6.019, 15.257], [2.159, 0.086, 15.26], [7.636, 9.971, 11.172], [3.344, 1.346, 19.43], [5.981, 5.029, 16.289], [5.504, 9.51, 13.86], [3.963, 6.614, 17.212], [8.546, 6.09, 14.74], [9.946, 3.167, 12.779], [2.092, 3.761, 13.278], [8.96, 1.224, 13.524]]}, "run_times": ["melt and quench of 2 cells with the learned potential PET-MAD, 64 runs (162 atoms): 1,989 to 7,762 s each on 4 vCPUs (AMD EPYC, Intel Xeon).", "r²SCAN relaxation, 128 runs (162 atoms): 109 to 644 s each on 16 vCPUs (AMD EPYC, Intel Xeon).", "HSE06 single point, 4 runs (162 atoms): 524 to 730 s each on 16 vCPUs (AMD EPYC)."]}